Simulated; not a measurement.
{"formula": "IrCuSn4", "space_group": "I4/mcm", "property": "Bader charges", "method": {"name": "r²SCAN, with Bader's analysis of the density", "program": "our DFT code", "known_error": "In our tests on over 100 crystals, our DFT code's and VASP's mean charges of an element differed by 0.01 e in the median, and by about 0.3 e at most, in perchlorates, where our DFT code's match a calculation with all the electrons."}, "notes": ["A Bader charge is not an oxidation state: in a salt it's usually smaller, and in an alloy it also counts how the atoms share the space.", "Our own script averages the atoms' charges, and gives any maximum of the density on a bond between two like atoms of a non-metal or metalloid to those atoms.", "Electrons between the atoms, as in an electride, count as an atom's unless the density has a maximum there.", "The values leave out spin–orbit coupling.", "The remaining notes are on the crystal's structure and ground state.", "r²SCAN puts grey tin, the reference for Sn, about 0.1 eV per atom too far below white tin, the metal (against the real difference in Mehl et al., arXiv:2010.07168). So a metal's formation energy can be about 0.1 eV too high for each Sn atom, as our fit to measured intermetallics also finds, with a wide scatter. That changes its energy above the hull only where elemental Sn is a competing phase."], "values": {"mean_charges_e": {"Ir": -1.27, "Cu": 0.04, "Sn": 0.31}, "mean_basin_volumes_Å3": {"Ir": 21.8, "Cu": 14.2, "Sn": 21.6}}, "structure": {"cell": {"a": 6.617, "c": 11.175}, "sites": [["Ir", "4a", 0, 0, 0.25], ["Cu", "4c", 0, 0, 0], ["Sn", "16l", 0.1575, 0.6575, 0.1326]], "relaxed_in": "r²SCAN", "starting_structure": "a calculated one from the Alexandria database"}, "ground_state": {"method": "r²SCAN", "program": "our DFT code", "energy_above_hull_meV_per_atom": 85, "magnetic_order": "none"}, "run_times": {"this_property": ["Our DFT code, r²SCAN single point with Bader charges (12 atoms, 432 k-points): 67 s on 4 vCPUs (Intel Xeon)."]}}